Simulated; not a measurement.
{"formula": "Mg3ZrFe8", "space_group": "R3m", "property": "magnetic ground state among collinear orders", "method": {"name": "r²SCAN", "program": "dft", "known_error": "On metals of V to Ni other than oxides and halides in our tests, it told rightly whether a magnet has a net moment or is an antiferromagnet in 82 of 96, made strong magnets' net moments 14% too large on average, and gave moments to 13 of 22 that have no magnetic order. Its competing phases and elements may have used any of our builds. Put on one zero, their energies agreed within 0.13 meV per atom in nine of ten, but about one magnetic run in fifty ended in another state."}, "notes": ["The moments are spins alone, and a site's is that within a sphere whose radius is about 0.4 of its atom's shortest bond.", "A label such as Mg1 counts that element's sites, in the structure's order.", "Moments that are too large can reverse the polarisation's sign, as they do in iron.", "r²SCAN puts the magnetic metals Cr, Fe and Co too low in energy beside many of their compounds, so one that has been made can seem unstable, most of all where that element is among its competing phases.", "In our tests r²SCAN made most magnetic metals' net moments too large, a few by over half. A weak moment can be several times too large, and even a large one may not be real."], "caution": "Some of these results are doubtful; see the notes after them.", "values": {"magnetic_order": "ferrimagnetic", "kind_of_order_is_decided_in_this_method": true, "net_moment_μB_per_formula_unit": 18.04, "magnetisation_T": 1.21, "site_moments_μB": {"Mg1": -0.17, "Mg2": -0.18, "Mg3": -0.17, "Zr": -0.77, "Fe1": 2.66, "Fe2": 2.64, "Fe3": 2.59, "Fe4": 2.65}, "spin_polarisation_at_fermi_level_percent": -55, "list_of_orders": [{"order": "parallel spins on Fe1, Fe2, Fe3 and Fe4 with Zr opposed", "energy_meV_per_magnetic_atom": 0}, {"order": "spins opposed in all of the Fe2–Fe3 pairs at 2.47 Å, none of the Fe1–Fe3 pairs at 2.48 Å, none of the Fe2–Fe4 pairs at 2.49 Å and none of the Fe1–Fe4 pairs at 2.50 Å", "energy_meV_per_magnetic_atom": 15.2}, {"order": "spins opposed in none of the Fe2–Fe3 pairs at 2.47 Å, none of the Fe1–Fe3 pairs at 2.48 Å, all of the Fe2–Fe4 pairs at 2.49 Å and none of the Fe1–Fe4 pairs at 2.50 Å", "energy_meV_per_magnetic_atom": 26}]}, "structure": {"cell": {"a": 4.969, "c": 24.361}, "sites": [["Mg", "3a", 0, 0, 0], ["Mg", "3a", 0, 0, 0.1242], ["Mg", "3a", 0, 0, 0.4972], ["Zr", "3a", 0, 0, 0.623], ["Fe", "3a", 0, 0, 0.3105], ["Fe", "3a", 0, 0, 0.8115], ["Fe", "9b", 0.1664, 0.8336, 0.8943], ["Fe", "9b", 0.1671, 0.8329, 0.3946]], "relaxed_in": "r²SCAN", "starting_structure": "a calculated one from the Alexandria database"}, "ground_state": {"method": "r²SCAN", "program": "dft", "energy_above_hull_meV_per_atom": 112}, "notes_on_the_results": {"notes": ["By their coarse meshes of k-points, the list's energies can be several meV off.", "The polarisation is averaged over about 0.1 eV, and is negative since it favours the minority spin.", "This is the lowest state found from 20 collinear starts. The list's distances and energies, per Fe, are from rougher runs with fewer k-points, on the structure relaxed from parallel spins. With the two compared states relaxed and with the full k-points, the best other state whose large spins aren't parallel lies 8.7 meV per Fe higher. The best other state turns over less often than the simplest orders do, as with two layers up and two down, or unevenly, as with one spin in four. Against parallel spins, the lowest of the simplest lies at +51 meV per Fe with the full k-points. The list leaves out further states, from +41 up."]}}